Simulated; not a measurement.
{"formula": "InGeF3", "space_group": "Cm", "property": "spin–orbit splittings at the band edges", "method": {"name": "r²SCAN with spin–orbit coupling", "program": "dft", "known_error": "In our tests on 11 semiconductors with no atom heavier than tellurium, r²SCAN's split-off energies were typically 5% under the measured ones (in Carrier and Wei, arXiv:cond-mat/0403409), while its gaps are usually too narrow, and its spin splittings have had only one test against measurement (Sakano et al., arXiv:1205.3005)."}, "notes": ["The bands, and so the gap, were made self-consistent with spin–orbit coupling, with no atom moved.", "Coordinates of k are in the reciprocal axes of the conventional cell.", "The remaining notes are on the crystal's structure and ground state.", "The gap of a halide in r²SCAN+rVV10 is typically 25 to 35% too narrow, by our tests."], "caution": "The crystal's structure or ground state is in some doubt; see the notes after the results.", "values": {"r²SCAN_gap_without_the_coupling_eV": 2.6, "r²SCAN_gap_with_the_coupling_eV": 2.58, "valence_top_at": "zone-boundary point k = (0, 1, 0)", "conduction_bottom_at": "zone-boundary point k = (0, 1, 0)", "valence_spin_splitting_meV": 0, "valence_spin_splitting_coefficient_α_eV_Å": "under 0.05", "conduction_spin_splitting_meV": 0, "conduction_spin_splitting_coefficient_α_eV_Å": 0.09}, "structure": {"cell": {"a": 5.735, "b": 7.451, "c": 4.587, "beta": 92.64}, "sites": [["In", "2a", 0, 0, 0], ["Ge", "2a", 0.4954, 0, 0.4392], ["F", "2a", 0.3946, 0, 0.8208], ["F", "4b", 0.2646, 0.1698, 0.3346]], "relaxed_in": "r²SCAN+rVV10", "starting_structure": "a calculated one from the Alexandria database"}, "ground_state": {"method": "r²SCAN+rVV10", "program": "dft", "energy_above_hull_meV_per_atom": 231, "magnetic_order": "none"}, "notes_on_the_results": {"notes": ["Without the coupling, neither edge is a threefold level that lies clear of the other bands, so no split-off energy is given.", "Spins at the valence edge: the band's two branches lie within 1 meV of each other. Near the zone-boundary point k = (0, 1, 0) they have no splitting that is linear in k, or one with a coefficient under 0.05 eV Å. The fit gives about 0.033, which is too small to be resolved here.", "Spins at the conduction edge: the band's two branches lie within 1 meV of each other. Near the zone-boundary point k = (0, 1, 0) they part by 2αk, with a linear coefficient α of 0.09 eV Å along [0 1 0] and next to nothing across it. The spins keep mostly to one axis, roughly along [0 0 1]. Their component along it makes up 100% of their squared length, with each direction of k weighted by its splitting squared. Rashba's pattern makes up 49% of the spins' squared length, with the same weights.", "The remaining notes are on the crystal's structure and ground state.", "Another structure of this formula, one built by analogy in space group P2_1/m, lies 24 meV per atom below the crystal."]}, "run_times": {"this_property": ["r²SCAN single point, 2 runs (5 atoms): 6 s (96 k-points) and 11 s (392 k-points) on 4 vCPUs (AMD EPYC).", "r²SCAN single point with band energies, 3 runs (5 atoms, 96 k-points): from 5 s (bands at 11 k-points) to 12 s (bands at 201 k-points) on 4 vCPUs (AMD EPYC), summing to 23 s.", "r²SCAN+SOC single point with band energies (5 atoms, 96 k-points, with a search for the band edges over many further k-points): 8 s on 16 vCPUs (AMD EPYC).", "Together these used 4.8 vCPU-minutes."]}}